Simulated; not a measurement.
{"formula": "BaCu2O2", "space_group": "I4_1/amd", "property": "point defect", "of": {"defect": "O vacancy"}, "method": {"name": "HSE06 supercell at one k-point, with the atoms held where r²SCAN left them after a search in PBEsol, and corrected for its size", "program": "VASP 6.6.1, with our DFT code for the band gap and the permittivities, and pydefect 0.10.1 for the correction", "known_error": "Seven anion vacancies' levels were 0.5 eV from measured ones on average."}, "notes": ["Charges from +2 to 0 were calculated, in a supercell of 50 atoms whose images lie 10.0 Å apart. There, at one mean-value k-point, away from Γ, VASP relaxed seven defect structures with PBEsol, and then, with r²SCAN, the best at each charge that the defect held. A relaxation stops, often at its first step in the second functional, once it is predicted to gain under 4 meV more in the first or 8 meV in the second, and that gain is counted. One that runs out of steps may have up to 50 meV left. The size correction (after Kumagai and Oba) uses a static permittivity of 11.0 to 16.5 by axis.", "The remaining notes are on the crystal's structure and ground state.", "r²SCAN puts Cu's and Ag's filled d levels too high, so such a compound's gap is typically 0.8 to 1.5 eV too narrow, and can close."], "caution": "Some of these results are doubtful; see the notes after them.", "structure": {"origin_choice": 2, "cell": {"a": 5.729, "c": 10.033}, "sites": [["Ba", "4a", 0, 0.75, 0.125], ["Cu", "8d", 0, 0, 0.5], ["O", "8e", 0, 0.25, 0.1372]], "relaxed_in": "r²SCAN", "starting_structure": "a measured one from the Crystallography Open Database"}, "values": {"host_band_gap_eV": 2.58, "stable_charges": [2, 1, 0], "further_charges_may_be_stable": true, "transition_levels": [{"charges": "+2/+1", "above_valence_band_eV": 0.01, "below_conduction_band_eV": 2.58}, {"charges": "+1/0", "above_valence_band_eV": 0.68, "below_conduction_band_eV": 1.9}]}, "ground_state": {"method": "r²SCAN", "program": "our DFT code", "energy_above_hull_meV_per_atom": 0, "magnetic_order": "none"}, "notes_on_the_results": {"notes": ["VASP then ran HSE06 on three of the defect's structures and on the perfect cell, with the atoms held. Those are the states that were stable in r²SCAN or might become so, and the hybrid hasn't tested any other charge. The valence-band top is the perfect cell's highest level, moved by r²SCAN's step from its k-point to the true top, and the gap of 2.6 eV is HSE06's by our DFT code.", "As the Fermi level rises through the gap, the defect's charge goes from +2 to +1, then 0. (+2/+1) lies 0.01 eV above the valence-band top and 2.58 eV below the conduction-band bottom. (+1/0) lies 0.68 eV above the valence-band top and 1.90 eV below the conduction-band bottom. No negative state was found to be stable in the gap.", "Counting from the valence-band top, the study from r²SCAN's energies, in the same gap, has (+1/0) at 0.90 eV.", "At a charge of +2, its 2 nearest Cu (at first 1.83 Å away) move about 0.5 Å outwards. At a charge of +1, with one unpaired electron and 64% of the atoms' spin on four Cu, its 2 nearest Cu (at first 1.83 Å away) move about 0.25 Å outwards. At a charge of 0, its 2 nearest Cu (at first 1.83 Å away) move about 0.05 Å outwards.", "No run was made at a negative charge, since the search stops where PBEsol shows no level of the defect's own for more electrons, so such a state isn't ruled out. That near the valence-band top, and at so high a charge, (+2/+1) may not lie in the gap at all, given the error of the correction for the cell's size.", "HSE06 often makes so wide a gap too narrow, by a few tenths of an eV or, in the widest, by over 2 eV, so levels may lie further from one edge or both than is given, and one just inside the true gap may be missed."]}, "run_times": {"this_property": ["Our DFT code, r²SCAN single point (10 atoms, 75 k-points): 9 s on 4 vCPUs (Intel Xeon Platinum 8259CL).", "Our DFT code, HSE06 single point (10 atoms, 75 k-points): 19 s on 16 vCPUs (AMD EPYC).", "Our DFT code, r²SCAN single point with band energies (10 atoms, 5×5×5 k-mesh, bands at 4 k-points): 8 s on 4 vCPUs (AMD EPYC).", "Our DFT code, r²SCAN DFPT Γ-point phonons, permittivity and Born charges with their ground state (10 atoms, 5×5×5 k-mesh, 5×5×5 k-mesh for the density and further k-points of its own for the field's response): 31 s on 16 vCPUs (AMD EPYC).", "pydefect, finite-size charge corrections, 8 runs: 2 s each on 4 vCPUs (AMD EPYC), summing to 16 s.", "Its runs, timed or not, include those on the perfect crystal, and the semilocal search for the defect's structures."]}}